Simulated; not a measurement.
{"formula": "Sc4NCl6", "space_group": "Pbam", "property": "relaxed structure and formation energy", "method": {"name": "r²SCAN", "program": "dft", "known_error": "On oxides and halides in our tests, it missed measured formation enthalpies by 0.07 eV per atom and volumes by 1% on average. Its competing phases and elements may have used one too. Put on one zero, their energies agreed within 0.13 meV per atom in nine of ten, but about one magnetic run in fifty ended in another state."}, "notes": ["DFT took every step of the relaxation. No distortion of lower symmetry was looked for, except any that an order of spins or orbitals brings, so the crystal may be unstable against one.", "The hull is built from a list of measured and predicted phases of these elements, in the same method. Most of those were relaxed by a learned potential and then loosely by DFT, which in a few left the potential's cell as it was.", "In our tests the cohesive energies of 22 transition metals missed by 0.4 eV per atom on average, and a compound carries its elements' errors in proportion.", "The states at the Fermi level are averaged over about 0.1 eV.", "A label such as Sc1 counts that element's sites, in the structure's order.", "Our list of phases has no other structure of this formula, so none was compared."], "structure": {"cell": {"a": 11.726, "b": 11.917, "c": 3.495}, "sites": [["Sc", "4g", 0.1279, 0.1362, 0], ["Sc", "4h", 0.0934, 0.9151, 0.5], ["N", "2a", 0, 0, 0], ["Cl", "4g", 0.2155, 0.8053, 0], ["Cl", "4h", 0.033, 0.2595, 0.5], ["Cl", "4h", 0.2398, 0.5532, 0.5]], "relaxed_in": "r²SCAN", "before_relaxation": {"source": "a calculated one from the Materials Project", "space_group": "Pbam", "cell": {"a": 11.558, "b": 12.064, "c": 3.492}, "sites": [["Sc", "4g", 0.12, 0.1435, 0], ["Sc", "4h", 0.1012, 0.9221, 0.5], ["N", "2a", 0, 0, 0], ["Cl", "4g", 0.2345, 0.8228, 0], ["Cl", "4h", 0.0147, 0.2586, 0.5], ["Cl", "4h", 0.2402, 0.57, 0.5]]}}, "values": {"formation_energy_eV_per_atom": -2.246, "energy_above_hull_meV_per_atom": 0, "cohesive_energy_eV_per_atom": 4.85, "band_gap_eV": 0.0, "states_at_fermi_level_per_eV_per_atom": 0.39, "unenhanced_sommerfeld_coefficient_mJ_per_K2_per_mol_of_atoms": 0.93, "density_g_per_cm3": 2.76, "volume_Å3_per_atom": 22.2, "magnetic_order": "none", "dimensions_of_bonding": 3, "is_polar": false, "nearest_neighbours_Å": {"Sc–N": 2.21, "Sc–Cl": 2.54}, "neighbours": {"Sc1": "1 N at 2.21 Å, 5 Cl (4 at 2.54 and 1 at 2.73 Å) and 4 Sc at 3.19 Å [ScNCl₅ octahedron, angles 82 to 97°]", "Sc2": "2 N at 2.30 Å (99° apart), 4 Cl (1 at 2.55, 1 at 2.56 and 2 at 2.61 Å) and 5 Sc (1 at 2.98 and 4 at 3.19 Å) [ScN₂Cl₄ octahedron, angles 84 to 99°]", "N": "6 Sc (2 at 2.21 and 4 at 2.30 Å)", "Cl1": "3 Sc (2 at 2.61 and 1 at 2.73 Å)", "Cl2": "3 Sc (2 at 2.54 and 1 at 2.55 Å)", "Cl3": "3 Sc (2 at 2.54 and 1 at 2.56 Å)"}, "lowest_mixture_of_other_formulas": [{"formula": "Sc5NCl8", "space_group": "C2/m", "share_of_atoms": 0.849, "formation_energy_eV_per_atom": -2.239, "structure_is_from": "the Materials Project"}, {"formula": "Sc2NCl2", "space_group": "P-3m1", "share_of_atoms": 0.151, "formation_energy_eV_per_atom": -2.262, "structure_is_from": "the Materials Project"}], "energy_above_that_mixture_meV_per_atom": -4}, "notes_on_the_results": {"notes": ["The formation energy is relative to hcp Sc (ferromagnetic in r²SCAN, unlike the real metal; the moments lower it by about 40 meV per atom), N₂ molecules and Cl₂ molecules.", "No lower state came from starting with parallel or opposed spins."]}, "run_times": {"relaxation_and_ground_state": ["r²SCAN single point, 6 runs (22 atoms): from 13 s (40 k-points, light settings) to 32 s (24 k-points, spin-polarised) on 4 vCPUs (AMD EPYC), summing to 2.0 min.", "r²SCAN single point, 18 runs: from 10 s to 32 s (both of those: 22 atoms, 40 k-points, spin-polarised, light settings) on 16 vCPUs (AMD EPYC), summing to 4.9 min.", "r²SCAN relaxation, 3 runs (22 atoms): from 22 s (32 k-points, 8 steps) to 27 s (96 k-points, 6 steps) on 16 vCPUs (AMD EPYC), summing to 73 s.", "r²SCAN single point with band energies (22 atoms, 108 k-points, bands at 107 k-points): 24 s on 16 vCPUs (AMD EPYC).", "Together these used 1.9 vCPU-hours."]}}